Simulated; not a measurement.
{"formula": "CsSbSe2", "space_group": "P2_1/c", "property": "relaxed structure and ground state", "method": {"name": "r²SCAN", "program": "ABINIT 10.8.3", "in_general": "The crystal is relaxed with density functional theory in ABINIT, a plane-wave PAW code, using r²SCAN, a meta-GGA functional, with spin. DFT starts from a learned potential's guess (PET-MAD or PET-OMat) where that lies near the starting structure, and from the starting structure too where the guess goes far. A few collinear magnetic orders are tried wherever a moment survives, and the relaxation keeps the starting symmetry unless such an order lowers it. All this is at 0 K, for perfectly ordered crystals, without zero-point energy, spin–orbit coupling, a Hubbard U or long-range dispersion forces. ABINIT's PAW files are the JTH set, which was made with PBE."}, "values": {"volume_Å3_per_atom": 37.0, "density_g_per_cm3": 4.63, "formation_energy_eV_per_atom": -0.842, "band_gap_eV": 1.54, "least_direct_gap_eV": 1.73, "magnetic_order": "none"}, "structure": {"cell": {"a": 7.853, "b": 10.291, "c": 7.496, "beta": 102.22}, "sites": [["Cs", "4e", 0.16, 0.564, 0.2865], ["Sb", "4e", 0.4075, 0.1657, 0.3623], ["Se", "4e", 0.1831, 0.2474, 0.5449], ["Se", "4e", 0.3195, 0.5701, 0.801]], "relaxed_in": "r²SCAN", "starting_structure": "a measured one from the Crystallography Open Database", "before_relaxation": {"space_group": "P2_1/c", "cell": {"a": 15.47, "b": 10.161, "c": 7.422, "beta": 102.07}, "sites": [["Cs", "4e", 0.1638, 0.061, 0.2057], ["Cs", "4e", 0.3268, 0.5705, 0.2808], ["Sb", "4e", 0.0443, 0.6689, 0.1373], ["Sb", "4e", 0.4498, 0.1643, 0.3532], ["Se", "4e", 0.0854, 0.0627, 0.7108], ["Se", "4e", 0.1523, 0.7426, 0.9416], ["Se", "4e", 0.3315, 0.2482, 0.0303], ["Se", "4e", 0.4061, 0.5771, 0.8084]]}}, "measured": ["Measured at an unlisted temperature: a = 15.470 Å, b = 10.161 Å, c = 7.422 Å and β = 102.07° (Doklady Akademii Nauk SSSR 252, 872, 1980; COD 1540205). The relaxed volume is 3.8% larger. The relaxed crystal is more symmetric than the measured one: its cell's shape differs by strains of up to 0.3%, and its atoms are displaced by up to 0.18 Å. The measured crystal has twice as many atoms in its primitive cell."], "notes_on_the_results": {"notes": ["Relaxed CsSbSe₂: space group P2_1/c, 16 atoms in the primitive cell, 37.00 Å³ per atom, 4.63 g/cm³", "The crystal began in space group P2_1/c with 32 atoms in the primitive cell, and ended within 0.03 Å of this higher symmetry.", "Neighbours: Cs has 9 Se at 3.70 to 4.49 Å and 3 Sb (1 at 3.93, 1 at 4.48 and 1 at 4.52 Å). Sb has 4 Se at 2.54 to 3.11 Å [SbSe₄, with angles of 88 to 176°]. Se1 has 2 Sb at 2.59 and 2.79 Å (100° apart) and 4 Cs at 3.70 to 3.78 Å. Se2 has 2 Sb at 2.54 and 3.11 Å (92° apart) and 5 Cs at 3.80 to 4.49 Å.", "DFT ends in this structure both from the starting structure and from a learned potential's guess.", "Formation energy: −0.842 eV per atom, from bcc Cs (space group Im-3m), rhombohedral Sb (space group R-3m) and trigonal Se (space group P3_121).", "Magnetism: no moments survive from a start with parallel spins.", "Band gap (r²SCAN): 1.54 eV, indirect, from a point near k = (0.05, 0, 0.38) to the zone-boundary point k = (0.5, 0, 0). The least direct gap is 1.73 eV, at the zone-boundary point k = (0.5, 0, 0). Here k is in the reciprocal axes of the conventional cell."]}, "run_times": {"this_calculation": ["The learned potential PET-MAD, first guess at the structure, which DFT may not use (32 atoms): 12 s on 4 vCPUs (AMD EPYC).", "ABINIT, r²SCAN single point, 3 runs (spin-polarised, light settings): from 5.3 min (16 atoms, 8 k-points) to 23 min (32 atoms, 4 k-points) on 16 vCPUs, summing to 47 min.", "The learned potential PET-OMat, finite-difference Hessian to precondition DFT's relaxation, 6 runs: from 9 s (16 atoms) to 19 s (32 atoms) on 4 vCPUs, summing to 80 s.", "ABINIT, r²SCAN relaxation, 6 runs: from 14 min (16 atoms, 8 k-points, 3 steps) to 1.7 h (32 atoms, 4 k-points, 7 steps) on 16 vCPUs, summing to 5.5 h.", "ABINIT, r²SCAN single point with band energies (16 atoms, 16 k-points, bands at 103 k-points): 26 min on 16 vCPUs (Intel Xeon).", "Together these used 108 vCPU-hours."]}}